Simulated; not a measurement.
{"formula": "Ti2WZn", "space_group": "P4/mmm", "property": "relaxed structure and formation energy", "method": {"name": "r²SCAN", "program": "dft", "known_error": "On alloys and other crystals with few anions or none in our tests, it missed measured formation enthalpies by 0.05 eV per atom and volumes by 1.5% on average. Its competing phases and elements may have used any of our builds. Put on one zero, their energies agreed within 0.13 meV per atom in nine of ten, but about one magnetic run in fifty ended in another state."}, "notes": ["A learned potential took the relaxation's first steps, and DFT finished it. No distortion of lower symmetry was looked for, except any that an order of spins or orbitals brings, so the crystal may be unstable against one.", "The values with spin–orbit coupling rest on a further run, with no atom moved. All the others leave it out.", "The hull is built from a list of measured and predicted phases of these elements, in the same method. Most of those were relaxed by a learned potential and then loosely by DFT, which in a few left the potential's cell as it was.", "In our tests the cohesive energies of 22 transition metals missed by 0.4 eV per atom on average, and a compound carries its elements' errors in proportion.", "The states at the Fermi level are averaged over about 0.1 eV.", "The formation energy is relative to ω-Ti (lower in r²SCAN than its usual form), bcc W and hcp Zn.", "Our list of phases has no other structure of this formula, so none was compared."], "values": {"formation_energy_eV_per_atom": -0.141, "energy_above_hull_meV_per_atom": 20, "cohesive_energy_eV_per_atom": 4.84, "band_gap_eV": 0.0, "states_at_fermi_level_per_eV_per_atom": 0.83, "unenhanced_sommerfeld_coefficient_mJ_per_K2_per_mol_of_atoms": 1.95, "density_g_per_cm3": 9.08, "volume_Å3_per_atom": 15.77, "magnetic_order": "none", "formation_energy_with_spin_orbit_eV_per_atom": -0.132, "band_gap_with_spin_orbit_eV": 0.0, "states_at_fermi_level_with_spin_orbit_per_eV_per_atom": 0.81, "dimensions_of_bonding": 3, "is_polar": false, "nearest_neighbours_Å": {"Ti–W": 2.7, "Ti–Zn": 2.77}, "neighbours": {"Ti": "4 W at 2.70 Å, 4 Zn at 2.77 Å and 6 Ti (1 at 2.93, 1 at 3.18 and 4 at 3.21 Å)", "W": "8 Ti at 2.70 Å, 2 Zn at 3.05 Å and 4 W at 3.21 Å", "Zn": "8 Ti at 2.77 Å, 2 W at 3.05 Å and 4 Zn at 3.21 Å"}, "lowest_mixture_of_other_formulas": [{"formula": "Ti2Zn", "space_group": "I4/mmm", "share_of_atoms": 0.562, "formation_energy_eV_per_atom": -0.18, "structure_is_from": "the Materials Project"}, {"formula": "TiW4", "space_group": "R-3m", "share_of_atoms": 0.312, "formation_energy_eV_per_atom": -0.085, "structure_is_from": "our own calculations"}, {"formula": "TiZn", "space_group": "P4/mmm", "share_of_atoms": 0.125, "formation_energy_eV_per_atom": -0.263, "structure_is_by_analogy": true}], "energy_above_that_mixture_meV_per_atom": 20}, "structure": {"cell": {"a": 3.214, "c": 6.107}, "sites": [["Ti", "2g", 0, 0, 0.24], ["W", "1c", 0.5, 0.5, 0], ["Zn", "1d", 0.5, 0.5, 0.5]], "relaxed_in": "r²SCAN", "before_relaxation": {"source": "a calculated one from the Alexandria database", "space_group": "P4/mmm", "cell": {"a": 3.236, "c": 6.121}, "sites": [["Ti", "2g", 0, 0, 0.2389], ["W", "1c", 0.5, 0.5, 0], ["Zn", "1d", 0.5, 0.5, 0.5]]}}, "notes_on_the_results": {"notes": ["No lower state came from starting with parallel or opposed spins."]}, "run_times": {"relaxation_and_ground_state": ["The learned potential PET-MAD, first guess at the structure, which DFT may not use (4 atoms): 9 s on 4 vCPUs (AMD EPYC).", "r²SCAN single point, 11 runs: from 5 s (4 atoms, 486 k-points, spin-polarised, light settings) to 12 s (8 atoms, 256 k-points, spin-polarised, light settings) on 4 vCPUs (AMD EPYC), summing to 91 s.", "r²SCAN relaxation (4 atoms, 576 k-points, 6 steps): 12 s on 4 vCPUs (AMD EPYC).", "r²SCAN relaxation (4 atoms, 3,388 k-points, 5 steps): 13 s on 16 vCPUs (AMD EPYC).", "r²SCAN single point with band energies (4 atoms, 720 k-points, bands at 306 k-points): 10 s on 4 vCPUs (AMD EPYC).", "r²SCAN single point with density of states (4 atoms, 2,250 k-points): 14 s on 4 vCPUs (AMD EPYC).", "r²SCAN+SOC single point with density of states (4 atoms, 2,250 k-points): 13 s on 16 vCPUs (AMD EPYC).", "Together these used 16 vCPU-minutes."]}}